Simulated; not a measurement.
{"formula": "La2MnPt4Sn3", "space_group": "P-4m2", "property": "altermagnetism and spin splitting", "method": {"name": "r²SCAN", "program": "dft", "known_error": "Its classing of a given order agreed with a second analysis for all 137 antiferromagnets in our tests, so it is as sure as the calculated order and structure."}, "notes": ["In the calculated order, spins are opposed in all of the Mn–Mn pairs at 4.57 Å and in none at 6.46 Å. The real crystal's pattern can be another.", "The values leave out spin–orbit coupling.", "The remaining notes are on the crystal's structure and ground state.", "r²SCAN can give a metal moments that are too large, or that the real one lacks, and can choose the wrong order."], "structure": {"cell": {"a": 4.569, "c": 10.628}, "sites": [["La", "2g", 0, 0.5, 0.2532], ["Mn", "1a", 0, 0, 0], ["Pt", "1c", 0.5, 0.5, 0.5], ["Pt", "1d", 0, 0, 0.5], ["Pt", "2g", 0, 0.5, 0.8749], ["Sn", "1b", 0.5, 0.5, 0], ["Sn", "2g", 0, 0.5, 0.6298]], "relaxed_in": "r²SCAN", "starting_structure": "a calculated one from the Alexandria database"}, "values": {"is_altermagnet": false, "largest_spin_moment_within_a_sphere_μB": 4.11}, "ground_state": {"method": "r²SCAN", "program": "dft", "energy_above_hull_meV_per_atom": 59, "magnetic_order": "antiferromagnetic"}, "notes_on_the_results": {"notes": ["It isn't an altermagnet, since a translation takes one spin's atoms to the other's, which makes the two spins' bands the same at every k-point. None of the orders that were searched is one."]}}